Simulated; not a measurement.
{"formula": "SrCaCo(PO4)2", "space_group": "P-1", "property": "electronic permittivity and Born charges", "method": {"name": "HSE06 perturbation theory, with the ions held, on the structure from r²SCAN+U (U = 2.3 eV on Co), in its magnetic order", "program": "dft", "known_error": "In our tests of HSE06 on 15 magnetic insulators, beside four in which it gave no value or didn't finish, the electronic permittivity was typically 6% from the measured one, and no crystal's mean error was much over 10%, except in two compounds of Eu, whose values were 20 and 51% too high."}, "notes": ["The indices and the reflectance, at normal incidence, hold well below the gap and above the vibrations, and the polarisability is by Clausius and Mossotti's relation. A single permittivity is a mean over directions, and the single index and the reflectance follow from the mean electronic permittivity. The principal indices are listed lowest first, and the birefringence is their spread.", "Tensors have x along a and y in the plane of a and b, and a Born tensor is that of the atom at its site's listed position, with a row for each direction of the field. An element's sites are numbered in the structure's order.", "The structure's stability wasn't tested in HSE06.", "The remaining notes are on the crystal's structure and ground state.", "In our tests on oxides, the gap in r²SCAN with a U missed measured ones by 0.5 eV on average, and was about as often too wide as too narrow.", "r²SCAN+U can choose the wrong magnetic order, or give one to a crystal that really has none."], "values": {"electronic_permittivity": 2.81, "refractive_index": 1.68, "principal_refractive_indices": [1.658, 1.674, 1.694], "birefringence": 0.036, "reflectance_below_the_gap": 0.064, "electronic_polarisability_Å3_per_formula_unit": 14.7, "electronic_permittivity_tensor": [[2.86, 0.02, 0.02], [0.02, 2.75, 0.01], [0.02, 0.01, 2.81]], "born_charges_e": [{"site": "Sr", "mean": 2.62, "tensor": [[2.43, 0.07, -0.03], [0.08, 2.53, 0.19], [0.04, 0.13, 2.89]]}, {"site": "Ca", "mean": 2.38, "tensor": [[2.49, -0.1, 0.03], [-0.04, 2.48, 0.13], [-0.03, 0.07, 2.16]]}, {"site": "Co", "mean": 2.23, "tensor": [[2.29, 0.14, 0.12], [0.16, 2.1, -0.24], [0.17, 0.01, 2.31]]}, {"site": "P1", "mean": 3.45, "tensor": [[3.5, -0.01, -0.03], [-0.2, 3.6, 0.21], [-0.11, -0.19, 3.25]]}, {"site": "P2", "mean": 3.47, "tensor": [[3.89, 0.18, 0.13], [0.14, 3.09, -0.04], [0.06, -0.1, 3.42]]}, {"site": "O1", "mean": -1.78, "tensor": [[-1.51, -0.04, -0.05], [0, -1.54, -0.78], [0.01, -0.63, -2.29]]}, {"site": "O2", "mean": -1.74, "tensor": [[-2.34, -0.21, 0.27], [-0.19, -1.3, -0.09], [0.35, 0, -1.57]]}, {"site": "O3", "mean": -1.81, "tensor": [[-2.32, -0.33, 0.49], [-0.28, -1.55, 0.4], [0.4, 0.32, -1.56]]}, {"site": "O4", "mean": -1.76, "tensor": [[-1.19, -0.05, 0.08], [-0.02, -2.6, 0.23], [0.05, 0.23, -1.49]]}, {"site": "O5", "mean": -1.7, "tensor": [[-1.43, -0.07, -0.22], [-0.07, -1.29, 0.32], [-0.2, 0.35, -2.37]]}, {"site": "O6", "mean": -1.79, "tensor": [[-2.05, 0.19, -0.44], [0.22, -1.53, 0.09], [-0.48, 0.2, -1.79]]}, {"site": "O7", "mean": -1.81, "tensor": [[-2.22, 0.35, -0.19], [0.32, -1.9, 0.02], [-0.15, 0, -1.3]]}, {"site": "O8", "mean": -1.77, "tensor": [[-1.53, -0.12, -0.17], [-0.13, -2.1, -0.44], [-0.11, -0.4, -1.69]]}]}, "structure": {"cell": {"a": 5.608, "b": 6.9, "c": 9.411, "alpha": 109.17, "beta": 101.06, "gamma": 99.06}, "sites": [["Sr", "2i", 0.2396, 0.1915, 0.4391], ["Ca", "2i", 0.5069, 0.416, 0.1604], ["Co", "2i", 0.1357, 0.8478, 0.063], ["P", "2i", 0.109, 0.5814, 0.2785], ["P", "2i", 0.3355, 0.0374, 0.7993], ["O", "2i", 0.0686, 0.4124, 0.1134], ["O", "2i", 0.118, 0.4545, 0.6579], ["O", "2i", 0.1222, 0.968, 0.8699], ["O", "2i", 0.1563, 0.8, 0.2661], ["O", "2i", 0.2343, 0.9961, 0.6279], ["O", "2i", 0.3463, 0.5541, 0.3778], ["O", "2i", 0.459, 0.0882, 0.1807], ["O", "2i", 0.4685, 0.272, 0.8986]], "relaxed_in": "r²SCAN+U (U = 2.3 eV on Co)", "starting_structure": "a calculated one from the Materials Project"}, "ground_state": {"method": "r²SCAN+U", "program": "dft", "energy_above_hull_meV_per_atom": 18, "magnetic_order": "antiferromagnetic"}, "run_times": {"this_property": ["HSE06 single point (52 atoms, 8 k-points, spin-polarised): 29 min on 16 vCPUs (Intel Xeon).", "HSE06 DFPT permittivity and Born charges with their ground state (52 atoms, 8 k-points, spin-polarised): 11 h on 16 vCPUs (Intel Xeon).", "Together these used 186 vCPU-hours."]}}